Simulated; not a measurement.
{"formula": "Ir5In6", "space_group": "Immm", "property": "optical response and colour of a metal", "method": {"name": "r²SCAN", "program": "dft", "known_error": "In our tests on 21 metals, its reflectance near 633 nm missed the measured one by 4 percentage points in the median, but by 19 to 28 in copper, TiN and AuAl₂, and in an earlier test by 38 in VN."}, "notes": ["The spectrum is that of independent particles, without local fields or spin–orbit coupling. The free electrons' damping isn't calculated, but taken as 0.1 eV. The transitions between bands are smeared by 0.1 eV, and their lifetimes, which would smooth peaks and dips, are left out.", "A reflectance is a flat surface's at normal incidence, and the colour is that of its mirror reflection in daylight. They and ε are means over polarisations. The film is free-standing and has that mean ε, and the sunlight is AM1.5G. The sphere is far smaller than the wavelength, and a value for a range is a mean over photon energy.", "The lowest plasmon is taken as the first energy at which ε₁ rises through zero with an ε₂ under 2, or under 5 if that zero is sharp. The strongest peak of energy loss can lie far higher. Over 8 eV ε₁ often grazes zero, so the plasmon can be many eV wide, and another zero could have counted. Its energy hasn't been tested against measurement."], "structure": {"cell": {"a": 4.578, "b": 6.254, "c": 13.741}, "sites": [["Ir", "2a", 0, 0, 0], ["Ir", "4i", 0, 0, 0.3288], ["Ir", "4j", 0.5, 0, 0.1624], ["In", "4h", 0, 0.236, 0.5], ["In", "8l", 0, 0.2575, 0.1626]], "relaxed_in": "r²SCAN", "starting_structure": "a guess, made by putting other elements into a known structure and scaling its cell"}, "values": {"unscreened_plasma_energy_of_free_electrons_eV": 4.12, "least_unscreened_plasma_energy_over_polarisations_eV": 3.06, "polarisation_of_plasmon_and_onset": "along a", "lowest_plasmon_eV": 13.07, "interband_onset_eV": null, "reflectance_percent": {"450 nm": 44, "550 nm": 47, "633 nm": 55, "650 nm": 58}, "permittivity_at_633_nm": {"ε1": -4.3, "ε2": 15}, "interband_ε2": {"0.5 eV": 61, "0.75 eV": 30, "1 eV": 24, "1.25 eV": 26, "1.5 eV": 29, "2 eV": 14, "3 eV": 11, "5 eV": 7.8}, "plasmonic_quality_−ε1/ε2_at_633_nm": 0.29, "colour_CIELAB": {"L*": 75, "a*": 3, "b*": 4, "C*": 5}, "sunlight_absorbed_by_an_opaque_piece_percent": 44, "daylight_through_a_10_nm_film_percent": 32, "width_of_hyperbolic_range_eV": 0.0, "absorption_of_a_small_sphere_in_water_um2_per_um3": {"400 to 700 nm": 19, "700 to 1350 nm": 5.2}, "mean_interband_ε2_from_800_to_2500_nm": 30}, "ground_state": {"method": "r²SCAN", "program": "dft", "energy_above_hull_meV_per_atom": 41, "magnetic_order": "none"}, "notes_on_the_results": {"notes": ["The free electrons' plasma energy is 4.12 eV (5.2 along a, 3.1 along b and 3.8 along c). The plasmon is given for light polarised along a, where the crystal conducts best. That polarisation's ε₁ first rises through zero at 1.15 eV, but with an ε₂ of 23 that is too damped to count as a plasmon. The lowest zero that is sharp, or has little loss, is the plasmon at 13.07 eV.", "Up to 8 eV, the mean ε₂ of the transitions between bands has a local peak of 11 at 6.4 eV. For light polarised along a, the ε₂ of the transitions between bands is already over 1 at 0.3 eV, the lowest energy that is looked at, so no onset is given. A clear window, in which it stays under 1 just above the plasmon, is looked for only where the plasmon lies under 5 eV.", "At 633 nm, depending on the polarisation, it reflects 53% along a, 55% along b and 59% along c, a contrast of 6 points.", "The absorption of a small sphere of it in water has no strong, clear peak between 0.5 and 5 eV. The sphere's plasmon needs ε₁ near −3.5 and a small ε₂.", "From 2.11 eV to 3.01 eV, ε₁ is negative for one polarisation and positive for another, and that is the widest of several such stretches. But to count as hyperbolic it has to be larger in size than ε₂ in both, and no such range is 0.05 eV wide. Within that stretch it comes nearest at 2.20 eV, where ε is −0.19 + 14i along a, 1.6 + 14i along b and −1.4 + 12i along c."]}, "run_times": {"this_property": ["r²SCAN single point with independent-particle optics (11 atoms, 320 k-points, 160-point k-mesh for the optics, 166 bands, k·p interpolation between the k-points): 2.5 min on 4 vCPUs (AMD EPYC)."]}}